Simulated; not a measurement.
{"formula": "CsYCdSe3", "space_group": "Cmcm", "property": "relaxed structure and ground state", "method": {"name": "B3LYP", "program": "dft", "in_general": "The crystal is relaxed with density functional theory in a plane-wave PAW code, using B3LYP, a hybrid functional that was fitted to molecules, with a fifth of exact exchange, with spin. DFT starts from a learned potential's guess (PET-MAD or PET-OMat) where that lies near the starting structure, and from the starting structure too where the guess goes far. A few collinear magnetic orders are tried wherever a moment survives, and the relaxation keeps the starting symmetry unless such an order lowers it. All this is at 0 K, for perfectly ordered crystals, without zero-point energy, spin–orbit coupling, a Hubbard U or long-range dispersion forces. Here r²SCAN relaxes each crystal first and searches its magnetic orders. B3LYP then relaxes it again on a coarser k-mesh, and its energy is corrected to the usual mesh by the change that r²SCAN shows between the two. In HSE06, where we tested it, that leaves an error of about 2 meV per atom in an insulator, and up to 20 in a metal. Where both functionals give a crystal no moments and a gap of over 0.15 eV, and r²SCAN shows that the coarser mesh displaces its structure, that is corrected in the same way."}, "structure": {"cell": {"a": 4.357, "b": 16.615, "c": 11.398}, "sites": [["Cs", "4c", 0, 0.2592, 0.25], ["Y", "4a", 0, 0, 0], ["Cd", "4c", 0, 0.5408, 0.25], ["Se", "4c", 0, 0.943, 0.25], ["Se", "8f", 0, 0.3856, 0.5466]], "relaxed_in": "B3LYP", "starting_structure": "a measured one from the Crystallography Open Database", "before_relaxation": {"space_group": "Cmcm", "cell": {"a": 4.239, "b": 15.819, "c": 11.064}, "sites": [["Cs", "4c", 0, 0.2576, 0.25], ["Y", "4a", 0, 0, 0], ["Cd", "4c", 0, 0.5423, 0.25], ["Se", "4c", 0, 0.9408, 0.25], ["Se", "8f", 0, 0.3796, 0.5451]]}}, "values": {"volume_Å3_per_atom": 34.38, "density_g_per_cm3": 4.6, "formation_energy_eV_per_atom": -1.605, "band_gap_eV": 3.3, "least_direct_gap_eV": 3.3, "magnetic_order": "none"}, "measured": ["Measured at 153 K: a = 4.239 Å, b = 15.819 Å and c = 11.064 Å (Mitchell et al., Inorganic Chemistry, 2003; COD 4313788). The relaxed volume is 11.2% larger. In the measured cell, the relaxed fractional coordinates put every atom within 0.10 Å of its measured place."], "notes_on_the_results": {"notes": ["Relaxed CsYCdSe₃: space group Cmcm, 12 atoms in the primitive cell, 34.38 Å³ per atom, 4.60 g/cm³", "Neighbours: Cs has 8 Se (2 at 3.75, 2 at 3.98 and 4 at 3.99 Å). Y has 6 Se (4 at 2.94 and 2 at 3.00 Å) [YSe₆ octahedron, angles 84 to 96°]. Cd has 4 Se (2 at 2.62 and 2 at 2.72 Å) [CdSe₄ tetrahedron, angles 106 to 124°]. Se1 has 2 Cd at 2.72 Å (107° apart), 2 Y at 3.00 Å and 2 Cs at 3.75 Å. Se2 has 1 Cd at 2.62 Å, 2 Y at 2.94 Å and 3 Cs (1 at 3.98 and 2 at 3.99 Å). The shortest Y–Cd distance is 3.65 Å.", "Formation energy: −1.605 eV per atom, from bcc Cs (space group Im-3m), hcp Y (space group P6_3/mmc, antiferromagnetic in the lowest state that our search found in B3LYP, unlike the real metal), hcp Cd (space group P6_3/mmc) and trigonal Se (space group P3_121).", "Magnetism: no moments.", "r²SCAN had relaxed the crystal to 32.10 Å³ per atom.", "Band gap (B3LYP): 3.30 eV, direct, at Γ. On this structure r²SCAN's gap is 2.59 eV, and direct."]}, "run_times": {"this_calculation": ["r²SCAN single point, 4 runs (12 atoms): from 13 s (20 k-points) to 23 s (120 k-points) on 4 vCPUs (AMD EPYC), summing to 69 s.", "r²SCAN relaxation (12 atoms, 24 k-points, 4 steps): 13 s on 4 vCPUs (AMD EPYC).", "B3LYP relaxation (12 atoms, 20 k-points, 6 steps): 51 s on 16 vCPUs (AMD EPYC).", "r²SCAN single point with band energies (12 atoms, 24 k-points, bands at 49 k-points): 9 s on 16 vCPUs (AMD EPYC).", "r²SCAN single point with band energies (12 atoms, 24 k-points, bands at 4 k-points): 19 s on 4 vCPUs (AMD EPYC).", "B3LYP single point with band energies (12 atoms, 24 k-points, bands at 1 k-point): 23 s on 16 vCPUs (AMD EPYC).", "Together these used 29 vCPU-minutes."]}}